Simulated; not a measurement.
{"fragment": "MoOBr3", "formula": "MoOBr3", "face": "Mo(321)", "about": "Part of a network of reactions for the thermal atomic layer deposition of Mo on itself. The slab was cut from the crystal at rev-vdW-DF2's lattice (a = 3.149 Å), and is 8.2 Å thick, with its lowest 45% of atoms held. It has narrow (110) terraces, between close-packed steps. In rev-vdW-DF2's tests of this slab with Cl, CO and an adatom, a finer k-mesh than the energies' moved an energy of adsorption by up to 0.02 eV (0.9%), a wider cell (where the site was the same) by 0.010 eV (0.5%), and more held layers by 0.007 eV (0.4%), where the percentages are of those energies' mean size.", "method": "Plane-wave PAW DFT. rev-vdW-DF2 made the structures and vibrations, from starts that learned potentials proposed, and r²SCAN+rVV10, optB88-vdW and RPBE are single points on those structures. optB88-vdW is close kin to rev-vdW-DF2, so their agreement shows little, and RPBE has no dispersion, so it binds large fragments too weakly. A star marks what is adsorbed. Each fragment is alone in its cell on a clean face, where a film that grows is crowded and rough. Energies are electronic, with no zero-point energy unless they say so. The slab is Mo66, with its lowest 30 atoms held, in a cell of 1.11 nm² by 25 Å, with a dipole correction. Its k-mesh is 2×2 shifted for structures and 3×3 for energies, which are extrapolated from a Gaussian smearing of 0.2 eV. Each energy had a search for lower electronic states. rev-vdW-DF2's also tested for a magnet, and the other methods have spin only where it found one. Free molecules and solids were relaxed in rev-vdW-DF2 too, in cells and meshes of their own, and each method has one cutoff for them and the slab. Atoms count as bonded within 1.22 times the sum of their covalent radii plus 0.1 Å, and hollows of different stacking aren't told apart. Wavenumbers are with the slab held still, so by the reduced mass the stretch of a bond to one of its atoms is too low, by up to about half where that atom is much the lighter.", "search": "The learned potential PET-MAD relaxed 112 starts, which were made by docking it at random sites. It then tried 96 changes to the lowest. Another learned potential relaxed 144 more starts. DFT relaxed 5 of the proposed structures.", "known_errors": ["Against 9 binding energies of H, O and small molecules on Ru, Rh and Ir, derived from measurements, the mean absolute error was 0.33 eV (29% of the mean size) in rev-vdW-DF2, 0.49 (43%) in r²SCAN+rVV10, 0.33 (29%) in optB88-vdW and 0.29 (25%) in RPBE. In rev-vdW-DF2, all of them were too strong. RPBE's error is mostly that of NH₃ and two alkanes, which it binds too weakly or not at all. In rev-vdW-DF2, 7 differences between them of over 0.2 eV (0.61 on average) were 25% off, and 100% had the right sign. So rev-vdW-DF2 missed our pass mark (0.2 eV and 25%, with differences under 50% off and 85% right in sign). Trends between faces are barely tested. No measured case had a halogen, a precursor or a large ligand, or was on Mo or a compound.", "In all 26 whole reactions that were checked against tabulated enthalpies (of metal halides, carbonyls and RuO₄), all four methods put the way from the gaseous precursor to the film too far uphill, by a mean 1.6 to 1.9 eV a molecule (47% to 57% of the mean size). Their spread doesn't show this error, and how it's shared among the steps is unknown.", "A random 75 early fragments were searched again, about three times as hard and from another seed. In rev-vdW-DF2 that found a state over 0.1 eV lower (3% of a mean formation energy) in 6 of them, by at most 0.8 eV. The larger ones among them had had about 50 to 65 starts on PET-MAD, where later ones have 112."], "first_starts_that_became_something_else_on_PET-MAD": {"MoOBr* + 2 Br*": 36, "MoOBr2* + Br*": 32, "MoO* + 3 Br*": 3, "MoBr* + 2 Br* + O*": 1, "others": 1}, "adsorption_energy_eV": {"reaction": "MoOBr3(g) → MoOBr3*", "unpaired_electrons_in_the_gas": 1, "rev-vdW-DF2": -6.83, "r²SCAN+rVV10": -7.38, "optB88-vdW": -6.71, "RPBE": -4.7, "range": "2.68 eV, 42% of their mean size (0.67 eV without RPBE)", "signs": "agree"}, "formation_energy_eV": {"reaction": "Mo(solid) + 3 HBr(g) + H2O(g) → MoOBr3* + 2.5 H2(g)", "rev-vdW-DF2": -7.51, "r²SCAN+rVV10": -8.15, "optB88-vdW": -7.74, "RPBE": -5.62, "range": "2.53 eV, 35% of their mean size (0.64 eV without RPBE)", "signs": "agree"}, "desorption": {"about": "Whole, by detailed balance with an ideal gas, assuming that every collision sticks with no barrier, on 15 sites a nm². It may react sooner. The adsorbate's atoms vibrate harmonically on a rigid slab, with imaginary modes and those under 50 cm⁻¹ raised to that, which understates the entropy of what is loosely bound.", "°C": [200, 300, 400], "rev-vdW-DF2_zero_point_change_on_adsorbing_eV": 0.01, "free_energy_of_adsorption_at_10_Pa_eV": {"rev-vdW-DF2": [-5.3, -4.99, -4.69], "r²SCAN+rVV10": [-5.85, -5.55, -5.24], "optB88-vdW": [-5.19, -4.88, -4.58], "RPBE": [-3.17, -2.87, -2.56]}, "log10_rate_constant_per_s": {"rev-vdW-DF2": [-52.8, -40.3, -31.5], "r²SCAN+rVV10": [-58.7, -45.2, -35.7], "optB88-vdW": [-51.6, -39.3, -30.7], "RPBE": [-30.2, -21.6, -15.6], "range": [28.5, 23.6, 20.1], "range_without_RPBE": [7.1, 5.9, 5.0]}}, "in_rev-vdW-DF2": {"bonded": "Mo to 5 Mo; Br to 1 Mo; Br to 3 Mo; Br to 2 Mo; O to 2 Mo", "bonds_to_the_slab_Å": {"Mo1–Mo(s)": [2.6, 2.6, 2.66, 3.3, 3.39], "Br2–Mo(s)": [2.66], "Br3–Mo(s)": [2.73, 2.84, 2.9], "Br4–Mo(s)": [2.65, 2.7], "O5–Mo(s)": [1.97, 2.1]}, "own_bonds_Å": {"Mo1–Br2": 2.65, "Mo1–Br3": 2.71, "Mo1–Br4": 2.85, "Mo1–O5": 2.05}, "bader_charge_e": -1.79, "bader_charges_e": {"Mo1": 0.8, "Br2": -0.5, "Br3": -0.52, "Br4": -0.5, "O5": -1.06}, "work_function_eV": {"clean": 4.45, "with_it": 4.54}, "d_band_centre_of_the_bonded_atoms_when_clean_eV": -0.19, "largest_move_of_a_slab_atom_Å": 0.15, "wavenumbers_cm-1": "42 49 65 70 95 102 117 130 147 161 169 188 296 447 511", "poses_and_their_eV_above_it_on_the_structures_mesh": [["Mo to 5 Mo; Br to 1 Mo; Br to 3 Mo; Br to 2 Mo; O to 2 Mo", 0.0], ["Mo to 6 Mo; Br to 1 Mo; Br to 2 Mo; Br to 3 Mo; O to 3 Mo", 0.06]], "structure_Å": "Mo1 0.00 0.00 0.96; Br2 2.41 -0.34 1.99; Br3 0.20 2.60 1.68; Br4 -2.51 -0.02 2.32; O5 -0.33 -1.99 1.35; Mo(s) 0.06 -0.76 -1.52; Mo(s) -1.97 1.08 -1.45; Mo(s) 1.05 1.67 -0.74; Mo(s) 3.01 -0.20 -0.59; Mo(s) -2.00 -1.55 0.15; Mo(s) -0.98 3.59 -0.71; Mo(s) 2.01 4.10 -0.02; Mo(s) -3.91 0.34 0.10; Mo(s) 0.13 -3.39 0.05"}, "doubts": ["Some of these results are doubtful; see the notes after them."], "notes_on_the_results": {"doubts": ["In DFT 3 of its 5 starts didn't stay whole, and the lowest of those became MoOBr* + 2 Br*, so this minimum may be a high and short-lived one, whose energy is no guide to how strongly the face binds it."]}, "run_times": ["a search for a fragment's poses with the learned potential PET-MAD (71 atoms): 385 s on 16 vCPUs (AMD EPYC).", "relaxations with a learned potential, and not DFT (71 atoms): 22 s on one shared H100.", "rev-vdW-DF2 relaxation of a slab, 6 runs (66 to 71 atoms): 29 to 548 s each on 16 vCPUs (AMD EPYC, Intel Xeon).", "rev-vdW-DF2 single point on a slab, with a search for lower electronic states, 4 runs (66 to 71 atoms): 16 to 378 s each on 16 vCPUs (AMD EPYC, Intel Xeon).", "r²SCAN+rVV10 single point on a slab, with a search for lower electronic states, 2 runs (66 to 71 atoms): 117 to 280 s each on 16 vCPUs (AMD EPYC, Intel Xeon).", "optB88-vdW single point on a slab, with a search for lower electronic states, 2 runs (66 to 71 atoms): 36 to 55 s each on 16 vCPUs (AMD EPYC).", "RPBE single point on a slab, with a search for lower electronic states, 2 runs (66 to 71 atoms): 34 to 59 s each on 16 vCPUs (AMD EPYC, Intel Xeon).", "rev-vdW-DF2 force constants of an adsorbate by finite differences in the DFT code (71 atoms): 1,031 s on 16 vCPUs (Intel Xeon)."]}